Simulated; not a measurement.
{"title": "The resistivity that LuSi's own point defects add", "method": "Plane-wave PAW DFT, at 570 eV with a Fermi–Dirac smearing of 0.1 eV. In a small cell of 64 sites, r²SCAN relaxed each defect from one or more shaken starts with no symmetry, and the lowest end was searched for lower electronic and magnetic states in each functional but LAK, which is run without spin, and only where r²SCAN finds no moment. A moment that gains under 0.01 eV is dropped. That form, and up to two within 0.2 eV of it, were then relaxed with their symmetry held in a large cell of 192 sites at the crystal's own lattice, which chose between them. The resistivity is that of a lone defect in the infinite metal, to all orders in the large cell's self-consistent potential (on 4×4×4 k-points), and is averaged over its equivalent sites and orientations. One at.% is one defect for each 100 of the crystal's atoms. PBEsol, RPBE and LAK take the same structure, scaled to their own volume of the crystal. It's the cold, dilute limit, with no phonons, clusters or Kondo effect, and with no spin–orbit coupling unless that is named.", "our tests": "In our r²SCAN tests on about ten symmetric defects in six good metals, a denser mesh or a smearing of 0.04 eV changed the resistivity by at most 2%, and a cell of half the size by at most 4% (or 5% for one very weak scatterer). On 28 impurities' places, about twice as many fresh starts of the same kinds found nothing lower by more than about 0.01 eV, but other kinds of start often did. The functionals' spread is no bound on the error.", "lab check": "This method passed its lab check on elemental metals. The main method differed from the measured residual resistivities of 67 solutes and vacancies, in 12 elemental metals, by 30% on average, where our limit for passing is 35%. The 6 vacancies were off by a factor of 1.6 on average (5 too high), and the 12 solutes in cobalt by a factor of 1.6 on average (11 too low). The worst was a magnetic solute, too low by a factor of 4.9 in r²SCAN, but within a quarter in three other functionals. The main method differed from 6 less certain values, among them Ru's only two, by a factor of 2.3 on average. We found no measurement for Rh, Ir or a compound.", "host": {"formula": "LuSi", "structure": "CrB type", "space group": "Cmcm (63)", "a, b and c in r²SCAN, Å": [4.134, 10.233, 3.75]}, "defects": [{"defect": "Lu between the sites", "the added resistivity in the dilute limit, in µΩ·cm per at.%, as a mean over directions": {"r²SCAN": 38.8, "PBEsol": 36.2, "RPBE": 37.3, "LAK": 38.0}, "the methods' range, as % of their mean": 7, "that resistivity along each axis, in r²SCAN": {"a": 66.7, "b": 39.3, "c": 10.5}, "that resistivity from the small cell, in r²SCAN": {"relaxed": 40.5}, "the relaxed defect, in r²SCAN": {"nearest atoms' distances from it, Å (and those of their sites in the perfect crystal)": ["2 Lu at 2.57 (2.14)", "2 Si at 2.67 (2.66)", "2 Lu at 2.68 (2.39)", "2 Si at 2.69 (2.63)"], "largest move of a host atom, Å": 0.44, "swelling of the crystal at a fixed number of sites, Å³, from the stress": 25.5, "Bader charge, e": 0.56, "host atoms' median Bader charges, e": {"Lu": 1.46, "Si": -1.46}}, "search": {"starts": 1}}, {"defect": "Si between the sites", "the added resistivity in the dilute limit, in µΩ·cm per at.%, as a mean over directions": {"r²SCAN": 45.1, "PBEsol": 42.3, "RPBE": 44.3, "LAK": 45.3}, "the methods' range, as % of their mean": 7, "that resistivity along each axis, in r²SCAN": {"a": 72.2, "b": 51.6, "c": 11.4}, "that resistivity from the small cell, in r²SCAN": {"relaxed": 45.6}, "the relaxed defect, in r²SCAN": {"nearest atoms' distances from it, Å (and those of their sites in the perfect crystal)": ["2 Si at 2.37 (2.37)", "2 Lu at 2.51 (2.22)", "2 Lu at 2.55 (2.36)", "2 Si at 2.92 (2.92)"], "largest move of a host atom, Å": 0.3, "swelling of the crystal at a fixed number of sites, Å³, from the stress": 18.8, "Bader charge, e": -1.1, "host atoms' median Bader charges, e": {"Lu": 1.46, "Si": -1.46}}, "search": {"starts": 1}}, {"defect": "a vacancy on the Lu site", "the added resistivity in the dilute limit, in µΩ·cm per at.%, as a mean over directions": {"r²SCAN": 43.5, "PBEsol": 41.9, "RPBE": 41.0, "LAK": 42.3}, "the methods' range, as % of their mean": 6, "that resistivity along each axis, in r²SCAN": {"a": 69.0, "b": 50.3, "c": 11.2}, "that resistivity from the small cell, in r²SCAN": {"relaxed": 44.0, "with the host's atoms left on their sites": 46.5}, "the relaxed defect, in r²SCAN": {"nearest atoms' distances from the empty site, Å (and those of their sites in the perfect crystal)": ["4 Si at 2.82 (2.86)", "1 Si at 2.93 (2.88)", "2 Si at 3.05 (3.05)", "2 Lu at 3.38 (3.43)"], "largest move of a host atom, Å": 0.05, "swelling of the crystal at a fixed number of sites, Å³, from the stress": -1.9}, "search": {"starts": 1}}, {"defect": "a vacancy on the Si site", "the added resistivity in the dilute limit, in µΩ·cm per at.%, as a mean over directions": {"r²SCAN": 61.0, "PBEsol": 56.9, "RPBE": 59.7, "LAK": 60.7}, "the methods' range, as % of their mean": 7, "that resistivity along each axis, in r²SCAN": {"a": 110.0, "b": 61.0, "c": 11.8}, "that resistivity from the small cell, in r²SCAN": {"relaxed": 61.0, "with the host's atoms left on their sites": 61.3}, "the relaxed defect, in r²SCAN": {"nearest atoms' distances from the empty site, Å (and those of their sites in the perfect crystal)": ["2 Si at 2.45 (2.47)", "4 Lu at 2.84 (2.86)", "1 Lu at 2.91 (2.88)", "2 Lu at 3.01 (3.05)"], "largest move of a host atom, Å": 0.06, "swelling of the crystal at a fixed number of sites, Å³, from the stress": -0.2}, "search": {"starts": 1}}, {"defect": "Lu on the Si site", "the added resistivity in the dilute limit, in µΩ·cm per at.%, as a mean over directions": {"r²SCAN": 89.2, "PBEsol": 85.8, "RPBE": 86.3, "LAK": 84.5}, "the methods' range, as % of their mean": 5, "that resistivity along each axis, in r²SCAN": {"a": 161.0, "b": 88.3, "c": 18.6}, "that resistivity from the small cell, in r²SCAN": {"relaxed": 89.8, "with the host's atoms left on their sites": 96.4}, "the relaxed defect, in r²SCAN": {"nearest atoms' distances from it, Å (and those of their sites in the perfect crystal)": ["2 Si at 2.69 (2.60)", "1 Lu at 2.93 (2.68)", "4 Lu at 2.99 (2.82)", "2 Lu at 3.21 (3.20)"], "largest move of a host atom, Å": 0.25, "distance from the site's middle, Å": 0.2, "swelling of the crystal at a fixed number of sites, Å³, from the stress": 18.4, "Bader charge, e": 0.07, "host atoms' median Bader charges, e": {"Lu": 1.46, "Si": -1.46}}, "search": {"starts": 1}}, {"defect": "Si bound to a vacancy on the Lu site", "the added resistivity in the dilute limit, in µΩ·cm per at.%, as a mean over directions": {"r²SCAN": 44.7, "PBEsol": 42.8, "RPBE": 41.8, "LAK": 44.1}, "the methods' range, as % of their mean": 7, "that resistivity along each axis, in r²SCAN": {"a": 73.2, "b": 49.0, "c": 11.8}, "that resistivity from the small cell, in r²SCAN": {"relaxed": 44.4, "with the host's atoms left on their sites": 46.3}, "the relaxed defect, in r²SCAN": {"nearest atoms' distances from it, Å (and those of their sites in the perfect crystal)": ["1 Si at 2.32 (2.06)"], "largest move of a host atom, Å": 0.26, "distance from the site's middle, Å": 0.82, "swelling of the crystal at a fixed number of sites, Å³, from the stress": -0.3, "Bader charge, e": -0.53, "host atoms' median Bader charges, e": {"Lu": 1.46, "Si": -1.46}}, "search": {"starts": 1}}], "off its composition": {"about": "The host's chemical potentials are those of dilute vacancies and antisites (and of any self-interstitials that were calculated) at a low temperature. An excess is held by the commonest of them, as long as that has under 2% of its sites at 400 °C. Near that limit, or near a switch, several defects share it. In our tests the given value was then up to 45% off at that limit, and up to severalfold or more at a switch. No second phase is allowed for, so a real compound may not get that far off its composition.", "energies of formation at the exact composition, eV": {"Lu between the sites": {"r²SCAN": 6.83, "PBEsol": 6.47, "RPBE": 6.75}, "Si between the sites": {"r²SCAN": 3.55, "PBEsol": 3.16, "RPBE": 3.2}, "a vacancy on the Lu site": {"r²SCAN": 2.11, "PBEsol": 2.26, "RPBE": 1.85}, "a vacancy on the Si site": {"r²SCAN": 2.11, "PBEsol": 2.26, "RPBE": 1.85}, "Lu on the Si site": {"r²SCAN": 4.59, "PBEsol": 4.57, "RPBE": 4.34}, "Si bound to a vacancy on the Lu site": {"r²SCAN": 2.89, "PBEsol": 2.56, "RPBE": 2.46}}, "an excess of Lu": {"is held by": {"r²SCAN": "a vacancy on the Si site", "PBEsol": "a vacancy on the Si site", "RPBE": "a vacancy on the Si site"}, "added resistivity in the dilute limit, µΩ·cm for each at.% more Lu": {"r²SCAN": 122.0, "PBEsol": 114.0, "RPBE": 119.0}}, "the switch for Si": "As the excess grows another defect takes it over, unless a second phase forms first. In equilibrium at 400 °C, with no vibrations, the fraction of their sites that each has at that switch is about 1e-10 in r²SCAN, 2e-15 in PBEsol and 4e-10 in RPBE.", "an excess of Si, below the switch": {"is held by": {"r²SCAN": "a vacancy on the Lu site", "PBEsol": "a vacancy on the Lu site", "RPBE": "a vacancy on the Lu site"}, "added resistivity in the dilute limit, µΩ·cm for each at.% more Si": {"r²SCAN": 87.0, "PBEsol": 83.8, "RPBE": 82.0}}, "an excess of Si, above the switch": {"is held by": {"r²SCAN": "Si bound to a vacancy on the Lu site", "PBEsol": "Si bound to a vacancy on the Lu site", "RPBE": "Si bound to a vacancy on the Lu site"}, "added resistivity in the dilute limit, µΩ·cm for each at.% more Si": {"r²SCAN": 44.7, "PBEsol": 42.8, "RPBE": 41.8}}}, "series": ["The resistivity of compounds for wiring that are off their composition", "The resistivity of self-interstitials in conductors for wiring", "The resistivity of vacancies in conductors for wiring", "The resistivity of antisites in conductors for wiring"], "structures, in r²SCAN": {"crystal": {"primitive vectors, Å": [[0.0, 0.0, -3.7496], [-4.1341, 0.0, 0.0], [-2.0671, 5.1165, 0.0]], "atoms, Å": ["Lu -4.1341 1.4368 -2.8122", "Lu -2.0671 3.6797 -0.9374", "Si -4.1341 4.3125 -2.8122", "Si -2.0671 0.804 -0.9374"], "supercell, in primitive vectors": [[0, -4, 0], [3, 1, 2], [-3, 1, 2]]}, "Lu between the sites": {"place in the crystal, Å": [-4.134, 2.471, -0.937], "nearest atoms, from there": ["Lu 0 0 0", "Lu 0 -1.169 -2.292", "Lu 0 -1.169 2.292", "Si -2.077 -1.684 0", "Si 2.077 -1.684 0", "Lu -2.312 1.36 0", "Lu 2.312 1.36 0", "Si 0 1.858 -1.94", "Si 0 1.858 1.94", "Si 0 3.385 0", "Lu 0 -3.833 0", "Si 2.071 -3.293 1.92", "Si -2.071 -3.293 1.92", "Si 2.071 -3.293 -1.92", "Si -2.071 -3.293 -1.92", "Lu -2.088 1.2 -3.773", "Lu 2.088 1.2 -3.773", "Lu -2.088 1.2 3.773", "Lu 2.088 1.2 3.773", "Lu -4.135 -1.026 -1.895", "Lu 4.135 -1.026 -1.895", "Lu -4.135 -1.026 1.895", "Lu 4.135 -1.026 1.895", "Si -2.142 -1.712 -3.845", "Si 2.142 -1.712 -3.845", "Si -2.142 -1.712 3.845", "Si 2.142 -1.712 3.845"]}, "Si between the sites": {"place in the crystal, Å": [-4.134, 2.871, -0.937], "nearest atoms, from there": ["Si 0 0 0", "Si 0 1.42 -1.896", "Si 0 1.42 1.896", "Lu -2.361 0.864 0", "Lu 2.361 0.864 0", "Lu 0 -1.553 -2.018", "Lu 0 -1.553 2.018", "Si -2.085 -2.043 0", "Si 2.085 -2.043 0", "Si 0 3 0", "Lu 0 -4.306 0", "Lu -2.078 0.808 -3.757", "Lu 2.078 0.808 -3.757", "Lu -2.078 0.808 3.757", "Lu 2.078 0.808 3.757", "Lu 2.074 3.666 1.88", "Lu -2.074 3.666 1.88", "Lu 2.074 3.666 -1.88", "Lu -2.074 3.666 -1.88", "Si 2.083 -3.677 1.872", "Si -2.083 -3.677 1.872", "Si 2.083 -3.677 -1.872", "Si -2.083 -3.677 -1.872", "Lu -4.153 -1.44 -1.878", "Lu 4.153 -1.44 -1.878", "Lu -4.153 -1.44 1.878", "Lu 4.153 -1.44 1.878"]}, "a vacancy on the Lu site": {"place in the crystal, Å": [-4.134, 1.437, -2.812], "nearest atoms, from there": ["Si -2.029 -0.659 -1.845", "Si 2.029 -0.659 -1.845", "Si -2.029 -0.659 1.845", "Si 2.029 -0.659 1.845", "Si 0 2.928 0", "Si 2.079 -2.234 0", "Si -2.079 -2.234 0", "Lu 0 -2.827 1.854", "Lu 0 -2.827 -1.854", "Lu -2.054 2.225 -1.859", "Lu 2.054 2.225 -1.859", "Lu -2.054 2.225 1.859", "Lu 2.054 2.225 1.859", "Lu 0 -0.005 -3.76", "Lu 0 -0.005 3.76", "Lu -4.163 -0.009 0", "Lu 4.163 -0.009 0", "Si 0 2.863 -3.729", "Si 0 2.863 3.729", "Si 2.077 -2.236 3.742", "Si -2.077 -2.236 3.742", "Si 2.077 -2.236 -3.742", "Si -2.077 -2.236 -3.742", "Si 0 4.493 1.872", "Si 0 4.493 -1.872", "Si -4.129 2.866 0", "Si 4.129 2.866 0"]}, "a vacancy on the Si site": {"place in the crystal, Å": [-4.134, 4.312, -2.812], "nearest atoms, from there": ["Si 0 1.568 1.886", "Si 0 1.568 -1.886", "Lu -2.024 -0.633 -1.896", "Lu 2.024 -0.633 -1.896", "Lu -2.024 -0.633 1.896", "Lu 2.024 -0.633 1.896", "Lu 0 -2.913 0", "Lu 2.028 2.23 0", "Lu -2.028 2.23 0", "Si 0 0.012 -3.777", "Si 0 0.012 3.777", "Si -4.077 0.004 0", "Si 4.077 0.004 0", "Si -2.064 -3.516 -1.877", "Si 2.064 -3.516 -1.877", "Si -2.064 -3.516 1.877", "Si 2.064 -3.516 1.877", "Lu 0 -2.87 -3.739", "Lu 0 -2.87 3.739", "Si -4.12 1.611 1.875", "Si 4.12 1.611 1.875", "Si -4.12 1.611 -1.875", "Si 4.12 1.611 -1.875", "Lu 2.041 2.242 3.755", "Lu -2.041 2.242 3.755", "Lu 2.041 2.242 -3.755", "Lu -2.041 2.242 -3.755"]}, "Lu on the Si site": {"place in the crystal, Å": [-4.134, 4.312, -2.812], "nearest atoms, from there": ["Lu 0 -0.198 0", "Si 0 1.666 1.941", "Si 0 1.666 -1.941", "Lu -2.176 -0.66 -2.003", "Lu 2.176 -0.66 -2.003", "Lu -2.176 -0.66 2.003", "Lu 2.176 -0.66 2.003", "Lu 2.089 2.241 0", "Lu -2.089 2.241 0", "Lu 0 -3.129 0", "Si 0 0.029 -3.742", "Si 0 0.029 3.742", "Si -4.118 0.01 0", "Si 4.118 0.01 0", "Si -2.084 -3.552 -1.886", "Si 2.084 -3.552 -1.886", "Si -2.084 -3.552 1.886", "Si 2.084 -3.552 1.886", "Lu 0 -2.853 -3.686", "Lu 0 -2.853 3.686", "Si -4.147 1.612 1.894", "Si 4.147 1.612 1.894", "Si -4.147 1.612 -1.894", "Si 4.147 1.612 -1.894"]}, "Si bound to a vacancy on the Lu site": {"place in the crystal, Å": [-4.134, 1.437, -2.812], "nearest atoms, from there": ["Si 0 0.817 0", "Si -2.024 -0.69 -1.847", "Si 2.024 -0.69 -1.847", "Si -2.024 -0.69 1.847", "Si 2.024 -0.69 1.847", "Si 2.079 -2.259 0", "Si -2.079 -2.259 0", "Si 0 3.138 0", "Lu 0 -2.852 1.855", "Lu 0 -2.852 -1.855", "Lu -2.007 2.221 -1.823", "Lu 2.007 2.221 -1.823", "Lu -2.007 2.221 1.823", "Lu 2.007 2.221 1.823", "Lu 0 0.001 -3.714", "Lu 0 0.001 3.714", "Lu -4.148 -0.007 0", "Lu 4.148 -0.007 0", "Si 0 2.9 -3.743", "Si 0 2.9 3.743", "Si 2.081 -2.248 3.742", "Si -2.081 -2.248 3.742", "Si 2.081 -2.248 -3.742", "Si -2.081 -2.248 -3.742", "Si 0 4.565 1.916", "Si 0 4.565 -1.916"]}}, "run_times": ["r²SCAN relaxation of the perfect crystal (4 atoms): 30 s on 8 vCPUs (AMD EPYC).", "r²SCAN relaxations from several starts, without symmetry, in the DFT code, 6 runs (63 to 65 atoms): 429 to 2,333 s each on 16 vCPUs (AMD EPYC).", "r²SCAN search for lower electronic states in the DFT code, 6 runs (63 to 65 atoms): 324 to 1,893 s each on 16 vCPUs (AMD EPYC).", "PBEsol stresses of the perfect crystal, for its volume, in the DFT code (4 atoms): 55 s on 8 vCPUs (AMD EPYC).", "PBEsol search for lower electronic states in the DFT code, 6 runs (63 to 65 atoms): 267 to 327 s each on 16 vCPUs (AMD EPYC, Intel Xeon).", "RPBE stresses of the perfect crystal, for its volume, in the DFT code (4 atoms): 52 s on 8 vCPUs (AMD EPYC).", "RPBE search for lower electronic states in the DFT code, 6 runs (63 to 65 atoms): 295 to 433 s each on 16 vCPUs (AMD EPYC).", "r²SCAN relaxation, in which at least one calculation stopped for want of memory, 6 runs: 245 to 354 s each on 16 vCPUs (AMD EPYC).", "r²SCAN relaxation, 6 runs (191 to 193 atoms): 19 to 35 s each on one H200.", "r²SCAN residual resistivity in the DFT code, in which at least one calculation stopped for want of memory, 6 runs: 81 to 125 s each on 16 vCPUs (AMD EPYC).", "r²SCAN residual resistivity in the DFT code, 5 runs (191 to 193 atoms): 40 to 49 s each on one H200.", "PBEsol residual resistivity in the DFT code, in which at least one calculation stopped for want of memory, 6 runs: 85 to 122 s each on 16 vCPUs (AMD EPYC).", "PBEsol residual resistivity in the DFT code, 5 runs (191 to 193 atoms): 30 to 39 s each on one H200.", "RPBE residual resistivity in the DFT code, in which at least one calculation stopped for want of memory, 6 runs: 3 to 107 s each on 16 vCPUs (AMD EPYC).", "RPBE residual resistivity in the DFT code, 6 runs (191 to 193 atoms): 29 to 36 s each on one H200.", "LAK stresses of the perfect crystal, for its volume, in the DFT code (4 atoms): 60 s on 8 vCPUs (AMD EPYC).", "LAK residual resistivity in the DFT code, in which at least one calculation stopped for want of memory, 6 runs: 79 to 136 s each on 16 vCPUs (AMD EPYC).", "LAK residual resistivity in the DFT code, 6 runs (191 to 193 atoms): 35 to 48 s each on one H200.", "r²SCAN residual resistivity in the DFT code, 10 runs (63 to 65 atoms): 110 to 175 s each on 16 vCPUs (AMD EPYC).", "r²SCAN single point on the perfect supercell in the DFT code, 2 runs (64 to 192 atoms): 26 to 175 s each on 16 vCPUs (AMD EPYC).", "PBEsol single point on the perfect supercell in the DFT code (192 atoms): 175 s on 16 vCPUs (AMD EPYC).", "RPBE single point on the perfect supercell in the DFT code (192 atoms): 173 s on 16 vCPUs (AMD EPYC).", "r²SCAN stresses of the perfect crystal, for its volume, in the DFT code (4 atoms): 90 s on 8 vCPUs (AMD EPYC).", "PBEsol residual resistivity in the DFT code (192 atoms): 33 s on one H100.", "r²SCAN residual resistivity in the DFT code (192 atoms): 47 s on one H100."]}